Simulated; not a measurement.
{"material": "Hf₅Ga₃ on InGaP₂(001)", "family": "metallic compounds on III–V and II–VI semiconductors", "design": {"semiconductor": "InGaP2", "face": "(001)", "contact": "Hf5Ga3"}, "name": "Hf₅Ga₃ on InGaP₂(001)", "semiconductor": "InGaP2", "semiconductor_face": "(001)", "contact": "Hf5Ga3", "contact_structure": "relaxed from COD 1523286", "contact_space_group": "P6_3/mcm", "spin": "none, so any magnetic order is left out", "terminating_element": null, "segregated_element": null, "method": "Periodic cells of alternating semiconductor and contact, each with two interfaces and its own orientation of the contact, which takes the strain. The learned potential PET-MAD chose each cell's endings and arrangement. Our DFT code then relaxed all but the semiconductor's middle in r²SCAN (PAW, 480 eV). A barrier joins r²SCAN's Fermi level to the bulk's HSE06 band edges through the electrostatic potential in that middle, with spin–orbit coupling in the valence edge. It and the interface energy are means of the cell's two interfaces. The interface energy is against the bulk semiconductor and the strained contact, whose strain energy is the learned potential's, at the chemical potentials given, which are in the middle of any range that is left free, and against the pure element for any added atoms. That with no reservoir has each cell at the potentials that favour it least, of those that the two crystals allow with the difference between the two mixed elements held as given. A relaxation has settled once its forces are under 0.12 eV/Å and the next step promises under 0.03 eV, or once they are under 0.35 eV/Å and two steps have gained under 0.03 eV.", "check_against_measurements": {"summary": "This method failed its comparison with measurements on such contacts. Against 47 published barriers of cleanly laid contacts on III–V crystals, nearly all pure metals and two on an antimony-covered face, it was 0.30 eV off (root mean square), and 0.19 eV too low on average. The difference between two contacts on one crystal was 0.22 eV off, which is worse than the 0.17 eV of predicting none, though the difference between two semiconductors under one metal did beat that. These compounds, the ordered alloys and interface energies are unchecked. So these values are this method's, and aren't known to be a real contact's.", "properties": {}}, "notes": ["every interface is clean and at 0 K; the search lets the outer 3 to 4 Å of each crystal mix, which for a reactive metal can take up most or all of the contact, as that may be only 11 Å thick", "the search is short and can miss the lowest arrangement, and the barriers have no image lowering or band bending", "the k-mesh is shifted to leave out the zone's centre, so states at a band's very edge aren't sampled; a negative barrier means that the Fermi level lies in the band, and its size is rough", "VASP supplied the band edges' small steps from the k-mesh to the true extrema, and the spin–orbit shift", "the two mixed elements' chemical potentials differ as the energies of formation of InP and GaP do, or as nearly as the contact allows", "InGaP₂ is an ordered crystal, which stands for the alloy with equal parts"], "caution": "Some of these results are doubtful; see the notes after them.", "electron_barrier_eV": 0.69, "hole_barrier_eV": 1.04, "hse06_band_gap_eV": 1.73, "interface_energy_J_per_m2": -0.52, "interface_energy_with_no_reservoir_J_per_m2": -0.14, "values_are": "means over the cells", "cells_without_a_result": 0, "barrier_standard_error_eV": 0.14, "barrier_standard_error_is": "from these cells' scatter", "chemical_potentials_against_the_elements_eV": {"In": -0.35, "Ga": -0.64, "P": -0.35, "Hf": -0.43}, "cells": [{"contact_face": "(10-10)", "contact_strains_percent": [6.7, -0.4], "area_angstrom2": 96.1, "formula": "Ga50Hf53In24P56", "electron_barrier_eV": 0.83, "hole_barrier_eV": 0.9, "interface_energy_J_per_m2": -0.63, "k_mesh": [6, 2, 1], "largest_force_eV_per_angstrom": 0.085, "relaxation_settled": true, "thickest_mixed_layer_angstrom": 3.7, "contact_atoms": 79, "contact_atoms_over_3.6_angstrom_from_the_semiconductors": 41, "structure_from_the_learned_potential": {"lattice_angstrom": [[4.002, 4.002, 0.0], [-12.006, 12.006, 0.0], [-5.337, 4.147, 40.842]], "species": ["Ga", "Ga", "Ga", "Ga", "Hf", "Hf", "Hf", "Hf", "Hf", "Hf", "Hf", "Hf", "P", "P", "Hf", "Ga", "Hf", "Hf", "Hf", "Ga", "P", "P", "P", "P", "Hf", "In", "In", "In", "In", "In", "In", "P", "P", "P", "P", "P", "P", "Ga", "Ga", "Ga", "Ga", "Ga", "Ga", "P", "P", "P", "P", "P", "P", "In", "In", "In", "In", "In", "In", "P", "P", "P", "P", "P", "P", "Ga", "Ga", "Ga", "Ga", "Ga", "Ga", "P", "P", "P", "P", "P", "P", "In", "In", "In", "In", "In", "In", "P", "P", "P", "P", "P", "P", "Ga", "Ga", "Ga", "Ga", "Ga", "Ga", "P", "P", "P", "P", "P", "P", "In", "In", "In", "In", "In", "In", "P", "P", "P", "P", "P", "P", "Ga", "Ga", "Ga", "Ga", "Ga", "Ga", "Hf", "P", "P", "P", "P", "Hf", "P", "Hf", "Hf", "Hf", "Hf", "Hf", "Hf", "P", "Hf", "P", "P", "Hf", "Ga", "Ga", "Hf", "Hf", "Ga", "Ga", "Hf", "Hf", "Hf", "Hf", "Hf", "Hf", "Hf", "Hf", "Ga", "Ga", "Ga", "Ga", "Ga", "Ga", "Ga", "Ga", "Hf", "Hf", "Hf", "Hf", "Hf", "Hf", "Hf", "Hf", "Hf", "Hf", "Hf", "Hf", "Ga", "Ga", "Ga", "Ga", "Hf", "Hf", "Hf", "Hf", "Hf", "Hf", "Hf", "Hf", "Ga", "Ga", "Ga", "Ga"], "cartesian_positions_angstrom": [[-5.51, 6.636, -15.214], [-5.911, 11.09, -15.208], [0.541, 0.702, -15.143], [0.121, 5.096, -15.122], [-6.698, 13.891, -14.768], [-8.687, 11.884, -14.745], [-0.751, 7.877, -14.73], [-2.709, 5.853, -14.623], [-7.424, 8.618, -14.161], [-3.982, 9.039, -14.12], [-1.415, 2.68, -14.028], [2.133, 3.166, -14.035], [-8.296, 13.501, -12.661], [-3.223, 4.152, -12.653], [-5.194, 6.339, -12.529], [-9.014, 10.234, -12.505], [-6.261, 11.449, -12.496], [-11.07, 12.432, -12.453], [-0.113, 5.485, -12.436], [-2.305, 7.523, -12.267], [-3.76, 10.759, -12.325], [-5.664, 8.873, -12.165], [0.402, 2.971, -12.089], [2.428, 4.975, -11.991], [-7.67, 8.609, -10.69], [-10.249, 10.381, -10.145], [-2.027, 5.676, -10.027], [-2.011, 9.603, -9.88], [-10.164, 13.542, -9.866], [-1.993, 2.645, -9.794], [-5.96, 10.814, -9.683], [-8.087, 9.956, -8.413], [-8.084, 14.04, -8.418], [-3.972, 5.945, -8.362], [-3.973, 10.007, -8.308], [-0.05, 6.037, -8.357], [-0.038, 2.054, -8.261], [-7.949, 8.005, -6.975], [-8.017, 12.049, -7.067], [-3.992, 3.986, -7.002], [-3.992, 7.942, -7.036], [-0.066, 0.025, -7.032], [0.026, 4.059, -7.01], [-6.006, 12.002, -5.751], [-10.019, 11.994, -5.755], [-2.002, 8.007, -5.718], [-5.968, 8.013, -5.707], [1.996, 4.0, -5.689], [-1.987, 4.007, -5.702], [-6.003, 10.005, -4.164], [-10.005, 10.005, -4.164], [-2.001, 6.003, -4.164], [-6.003, 6.003, -4.164], [-10.005, 14.007, -4.164], [-2.001, 2.001, -4.164], [-4.002, 10.005, -2.616], [-8.004, 10.005, -2.616], [0.0, 6.003, -2.616], [-4.002, 6.003, -2.616], [-8.004, 14.007, -2.616], [0.0, 2.001, -2.616], [-8.004, 8.004, -1.308], [-8.004, 12.006, -1.308], [-4.002, 4.002, -1.308], [-4.002, 8.004, -1.308], [0.0, 0.0, -1.308], [0.0, 4.002, -1.308], [-6.003, 12.006, 0.0], [-10.005, 12.006, 0.0], [-2.001, 8.004, 0.0], [-6.003, 8.004, 0.0], [2.001, 4.002, 0.0], [-2.001, 4.002, 0.0], [-6.003, 10.005, 1.549], [-10.005, 10.005, 1.549], [-2.001, 6.003, 1.549], [-6.003, 6.003, 1.549], [-10.005, 14.007, 1.549], [-2.001, 2.001, 1.549], [-4.002, 10.005, 3.098], [-8.004, 10.005, 3.098], [0.0, 6.003, 3.098], [-4.002, 6.003, 3.098], [-8.004, 14.007, 3.098], [0.0, 2.001, 3.098], [-8.004, 8.004, 4.406], [-8.004, 12.006, 4.406], [-4.002, 4.002, 4.406], [-4.002, 8.004, 4.406], [0.0, 0.0, 4.406], [0.0, 4.002, 4.406], [-5.999, 11.998, 5.783], [-9.997, 11.982, 5.726], [-2.013, 8.004, 5.69], [-6.018, 8.034, 5.71], [1.998, 3.958, 5.688], [-1.984, 4.026, 5.692], [-1.957, 1.99, 7.164], [-2.075, 10.015, 7.211], [-2.022, 6.02, 7.256], [-9.968, 13.992, 7.275], [-6.036, 9.971, 7.356], [-9.962, 10.027, 7.352], [0.063, 6.136, 8.691], [-4.083, 6.07, 8.74], [-0.01, 1.691, 8.736], [-8.001, 13.892, 8.884], [-3.99, 9.963, 8.894], [-7.997, 9.949, 9.036], [-3.822, 4.165, 10.101], [-7.456, 12.015, 10.19], [-4.527, 11.877, 10.202], [-3.927, 7.953, 10.234], [-8.164, 15.822, 10.246], [-0.83, 2.683, 10.732], [0.436, 5.248, 11.038], [-1.967, 6.152, 11.228], [1.358, 2.955, 12.053], [-5.11, 5.144, 12.209], [-10.619, 10.709, 12.207], [-7.979, 9.994, 12.229], [-5.325, 9.369, 12.258], [-5.997, 12.014, 12.486], [-2.464, 4.051, 12.506], [-2.915, 10.909, 12.902], [-3.395, 7.456, 12.904], [3.388, 4.573, 12.872], [-9.048, 13.102, 12.915], [-0.126, 6.105, 13.371], [0.489, 3.672, 14.522], [1.066, 1.058, 14.668], [-5.124, 7.036, 14.731], [-0.66, 8.451, 14.714], [-8.366, 8.451, 14.769], [-7.645, 11.592, 14.766], [-6.536, 14.486, 14.785], [-5.501, 9.58, 14.834], [-2.097, 2.33, 14.818], [-1.992, 5.716, 14.889], [-2.844, 10.74, 16.498], [3.265, 4.664, 16.436], [-3.334, 7.405, 16.509], [-9.204, 13.314, 16.433], [-2.03, 4.01, 17.059], [-8.024, 10.026, 17.116], [-0.039, 6.019, 17.017], [-6.021, 12.028, 17.086], [-5.254, 9.256, 17.551], [0.796, 3.227, 17.384], [-0.839, 8.823, 17.496], [-6.803, 14.815, 17.491], [-2.209, 6.213, 18.908], [-8.209, 12.226, 18.929], [-3.854, 11.842, 18.964], [2.143, 5.823, 18.879], [-3.028, 9.023, 19.354], [2.968, 3.028, 19.29], [-5.032, 7.024, 19.32], [0.966, 1.03, 19.257], [0.288, 7.705, 19.963], [-5.721, 13.723, 19.982], [-6.356, 10.356, 20.026], [-0.342, 4.328, 19.918], [-2.54, 6.556, 21.591], [-8.565, 12.547, 21.591], [-3.502, 11.507, 21.632], [2.486, 5.498, 21.555], [-1.32, 9.347, 21.608], [-7.342, 15.341, 21.566], [-4.717, 8.718, 21.618], [1.265, 2.708, 21.556], [-5.715, 13.681, 23.178], [0.296, 7.716, 23.197], [-6.345, 10.324, 23.232], [-0.362, 4.349, 23.16], [-5.022, 7.043, 23.897], [0.951, 1.011, 23.844], [-3.01, 9.036, 23.899], [2.96, 3.003, 23.829], [-8.246, 12.166, 24.258], [-2.215, 6.22, 24.266], [-3.844, 11.842, 24.304], [2.156, 5.838, 24.231]]}, "structure_relaxed_in_r2scan": {"lattice_angstrom": [[4.002, 4.002, 0.0], [-12.006, 12.006, 0.0], [-5.327, 4.206, 40.763]], "species": ["Ga", "Ga", "Ga", "Ga", "Hf", "Hf", "Hf", "Hf", "Hf", "Hf", "Hf", "Hf", "P", "P", "Hf", "Ga", "Hf", "Hf", "Hf", "Ga", "P", "P", "P", "P", "Hf", "In", "In", "In", "In", "In", "In", "P", "P", "P", "P", "P", "P", "Ga", "Ga", "Ga", "Ga", "Ga", "Ga", "P", "P", "P", "P", "P", "P", "In", "In", "In", "In", "In", "In", "P", "P", "P", "P", "P", "P", "Ga", "Ga", "Ga", "Ga", "Ga", "Ga", "P", "P", "P", "P", "P", "P", "In", "In", "In", "In", "In", "In", "P", "P", "P", "P", "P", "P", "Ga", "Ga", "Ga", "Ga", "Ga", "Ga", "P", "P", "P", "P", "P", "P", "In", "In", "In", "In", "In", "In", "P", "P", "P", "P", "P", "P", "Ga", "Ga", "Ga", "Ga", "Ga", "Ga", "Hf", "P", "P", "P", "P", "Hf", "P", "Hf", "Hf", "Hf", "Hf", "Hf", "Hf", "P", "Hf", "P", "P", "Hf", "Ga", "Ga", "Hf", "Hf", "Ga", "Ga", "Hf", "Hf", "Hf", "Hf", "Hf", "Hf", "Hf", "Hf", "Ga", "Ga", "Ga", "Ga", "Ga", "Ga", "Ga", "Ga", "Hf", "Hf", "Hf", "Hf", "Hf", "Hf", "Hf", "Hf", "Hf", "Hf", "Hf", "Hf", "Ga", "Ga", "Ga", "Ga", "Hf", "Hf", "Hf", "Hf", "Hf", "Hf", "Hf", "Hf", "Ga", "Ga", "Ga", "Ga"], "cartesian_positions_angstrom": [[-5.504, 6.635, -15.22], [-5.887, 11.035, -15.211], [0.533, 0.655, -15.142], [0.118, 5.046, -15.114], [-6.688, 13.834, -14.824], [-8.682, 11.808, -14.886], [-0.785, 7.844, -14.83], [-2.715, 5.8, -14.644], [-7.409, 8.565, -14.108], [-3.932, 8.994, -14.131], [-1.383, 2.642, -14.076], [2.115, 3.167, -14.019], [-8.326, 13.429, -12.76], [-3.3, 4.084, -12.723], [-5.249, 6.335, -12.542], [-9.008, 10.208, -12.581], [-6.282, 11.425, -12.504], [-10.963, 12.452, -12.442], [-0.02, 5.409, -12.391], [-2.184, 7.474, -12.325], [-3.782, 10.723, -12.31], [-5.58, 8.867, -12.163], [0.347, 2.918, -12.08], [2.513, 4.982, -12.004], [-7.628, 8.66, -10.788], [-10.223, 10.341, -10.151], [-1.995, 5.775, -9.987], [-2.007, 9.578, -9.884], [-10.162, 13.526, -9.83], [-1.99, 2.739, -9.825], [-5.984, 10.872, -9.674], [-8.109, 9.935, -8.417], [-8.067, 14.028, -8.413], [-3.977, 5.971, -8.342], [-3.994, 10.021, -8.322], [-0.007, 6.058, -8.334], [-0.062, 2.059, -8.259], [-7.973, 7.996, -6.98], [-8.02, 12.027, -7.069], [-3.985, 4.006, -6.989], [-4.015, 7.964, -7.039], [-0.062, 0.02, -7.035], [0.038, 4.061, -7.006], [-6.023, 11.999, -5.737], [-10.019, 11.997, -5.75], [-2.011, 8.014, -5.72], [-5.986, 8.012, -5.704], [2.003, 4.002, -5.684], [-1.979, 4.015, -5.696], [-6.003, 10.005, -4.164], [-10.005, 10.005, -4.164], [-2.001, 6.003, -4.164], [-6.003, 6.003, -4.164], [-10.005, 14.007, -4.164], [-2.001, 2.001, -4.164], [-4.002, 10.005, -2.616], [-8.004, 10.005, -2.616], [0.0, 6.003, -2.616], [-4.002, 6.003, -2.616], [-8.004, 14.007, -2.616], [0.0, 2.001, -2.616], [-8.004, 8.004, -1.308], [-8.004, 12.006, -1.308], [-4.002, 4.002, -1.308], [-4.002, 8.004, -1.308], [0.0, 0.0, -1.308], [0.0, 4.002, -1.308], [-6.003, 12.006, 0.0], [-10.005, 12.006, 0.0], [-2.001, 8.004, 0.0], [-6.003, 8.004, 0.0], [2.001, 4.002, 0.0], [-2.001, 4.002, 0.0], [-6.003, 10.005, 1.549], [-10.005, 10.005, 1.549], [-2.001, 6.003, 1.549], [-6.003, 6.003, 1.549], [-10.005, 14.007, 1.549], [-2.001, 2.001, 1.549], [-4.002, 10.005, 3.098], [-8.004, 10.005, 3.098], [0.0, 6.003, 3.098], [-4.002, 6.003, 3.098], [-8.004, 14.007, 3.098], [0.0, 2.001, 3.098], [-8.004, 8.004, 4.406], [-8.004, 12.006, 4.406], [-4.002, 4.002, 4.406], [-4.002, 8.004, 4.406], [0.0, 0.0, 4.406], [0.0, 4.002, 4.406], [-6.0, 11.999, 5.778], [-10.005, 11.985, 5.731], [-2.016, 8.002, 5.688], [-6.016, 8.035, 5.706], [2.001, 3.958, 5.698], [-1.985, 4.006, 5.696], [-1.957, 1.974, 7.199], [-2.091, 10.017, 7.204], [-2.025, 6.012, 7.246], [-9.988, 13.986, 7.292], [-6.014, 9.97, 7.36], [-9.985, 10.024, 7.358], [0.043, 6.132, 8.696], [-4.094, 6.07, 8.717], [-0.013, 1.721, 8.792], [-8.023, 13.864, 8.898], [-3.976, 9.983, 8.916], [-7.998, 9.949, 8.994], [-3.896, 4.179, 10.106], [-7.438, 11.97, 10.202], [-4.529, 11.924, 10.223], [-3.957, 7.95, 10.201], [-8.105, 15.807, 10.231], [-0.771, 2.656, 10.847], [0.377, 5.325, 11.086], [-2.033, 6.128, 11.192], [1.399, 3.033, 12.036], [-5.206, 5.112, 12.224], [-10.66, 10.64, 12.217], [-7.984, 10.003, 12.321], [-5.298, 9.451, 12.281], [-6.001, 12.022, 12.514], [-2.496, 4.062, 12.482], [-2.976, 10.859, 12.96], [-3.447, 7.447, 12.909], [3.398, 4.546, 12.893], [-9.011, 13.147, 12.935], [-0.025, 6.125, 13.524], [0.527, 3.677, 14.55], [1.078, 1.097, 14.664], [-5.13, 7.006, 14.748], [-0.658, 8.439, 14.724], [-8.373, 8.457, 14.793], [-7.647, 11.613, 14.79], [-6.497, 14.503, 14.776], [-5.545, 9.567, 14.827], [-2.061, 2.413, 14.846], [-1.957, 5.669, 14.874], [-2.864, 10.747, 16.515], [3.284, 4.65, 16.446], [-3.31, 7.417, 16.499], [-9.179, 13.33, 16.444], [-1.995, 4.015, 17.171], [-8.004, 10.026, 17.155], [-0.023, 6.04, 17.012], [-6.017, 12.038, 17.065], [-5.239, 9.298, 17.528], [0.815, 3.252, 17.353], [-0.807, 8.838, 17.469], [-6.784, 14.8, 17.472], [-2.228, 6.268, 18.875], [-8.206, 12.257, 18.896], [-3.856, 11.811, 18.934], [2.159, 5.777, 18.85], [-3.006, 9.028, 19.324], [2.983, 3.024, 19.265], [-5.048, 7.065, 19.268], [0.974, 1.044, 19.198], [0.31, 7.711, 19.916], [-5.689, 13.711, 19.933], [-6.364, 10.37, 19.973], [-0.346, 4.35, 19.87], [-2.576, 6.611, 21.54], [-8.595, 12.594, 21.546], [-3.453, 11.489, 21.585], [2.544, 5.455, 21.509], [-1.289, 9.353, 21.552], [-7.302, 15.337, 21.495], [-4.727, 8.744, 21.558], [1.25, 2.731, 21.49], [-5.725, 13.689, 23.127], [0.312, 7.712, 23.151], [-6.341, 10.342, 23.177], [-0.358, 4.35, 23.121], [-5.003, 7.055, 23.84], [0.939, 1.049, 23.744], [-3.011, 9.059, 23.83], [2.992, 3.0, 23.722], [-8.289, 12.173, 24.182], [-2.226, 6.293, 24.198], [-3.828, 11.852, 24.231], [2.187, 5.775, 24.165]]}}, {"contact_face": "(10-10)", "contact_strains_percent": [5.7, 0.5], "area_angstrom2": 96.1, "formula": "Ga50Hf53In24P55", "electron_barrier_eV": 0.55, "hole_barrier_eV": 1.18, "interface_energy_J_per_m2": -0.41, "rough_electron_barriers_at_the_semiconductors_upper_and_lower_faces_from_the_field_in_its_middle_eV": [0.36, 0.74], "k_mesh": [4, 2, 1], "largest_force_eV_per_angstrom": 0.133, "relaxation_settled": true, "thickest_mixed_layer_angstrom": 4.4, "contact_atoms": 80, "contact_atoms_over_3.6_angstrom_from_the_semiconductors": 47, "structure_from_the_learned_potential": {"lattice_angstrom": [[8.004, 0.0, 0.0], [0.0, 12.006, 0.0], [-1.363, -6.077, 40.422]], "species": ["Hf", "Hf", "Ga", "Hf", "Ga", "Ga", "Ga", "Hf", "P", "Hf", "Hf", "Hf", "Hf", "Hf", "Hf", "Hf", "P", "P", "Hf", "P", "P", "P", "P", "Hf", "In", "In", "In", "In", "In", "In", "P", "P", "P", "P", "P", "P", "Ga", "Ga", "Ga", "Ga", "Ga", "Ga", "P", "P", "P", "P", "P", "P", "In", "In", "In", "In", "In", "In", "P", "P", "P", "P", "P", "P", "Ga", "Ga", "Ga", "Ga", "Ga", "Ga", "P", "P", "P", "P", "P", "P", "In", "In", "In", "In", "In", "In", "P", "P", "P", "P", "P", "P", "Ga", "Ga", "Ga", "Ga", "Ga", "Ga", "P", "P", "P", "P", "P", "P", "In", "In", "In", "In", "In", "In", "P", "P", "P", "P", "P", "P", "Hf", "Ga", "Ga", "Ga", "Ga", "Ga", "Ga", "P", "P", "Hf", "Hf", "Hf", "Ga", "P", "P", "P", "Ga", "P", "Hf", "Hf", "Hf", "Hf", "Hf", "Hf", "Hf", "Hf", "Ga", "Ga", "Ga", "Ga", "Ga", "Ga", "Ga", "Ga", "Hf", "Hf", "Hf", "Hf", "Hf", "Hf", "Hf", "Hf", "Hf", "Hf", "Ga", "Ga", "Ga", "Ga", "Hf", "Hf", "Hf", "Hf", "Hf", "Hf", "Hf", "Hf", "Hf", "Hf", "Ga", "Ga", "Ga", "Ga", "Ga", "Ga", "Ga", "Ga", "Hf", "Hf", "Hf", "Hf", "Hf", "Hf", "Hf", "Hf"], "cartesian_positions_angstrom": [[1.2, 4.852, -14.98], [5.225, 1.946, -14.925], [2.385, 7.792, -14.902], [5.231, 7.789, -14.886], [4.064, 4.784, -14.873], [2.363, 1.888, -14.856], [4.052, 11.036, -14.852], [1.271, 10.855, -14.785], [7.245, 9.322, -14.692], [6.396, 11.441, -13.436], [0.117, 2.214, -13.198], [0.073, 7.386, -13.126], [6.031, 4.736, -12.819], [3.112, 6.299, -12.684], [3.586, 9.285, -12.588], [3.054, 3.393, -12.531], [0.61, 4.769, -12.512], [0.685, 11.755, -12.452], [3.216, 0.349, -12.411], [5.498, 2.067, -12.363], [5.504, 7.244, -12.349], [1.759, 7.99, -11.248], [5.22, 11.004, -11.245], [7.388, 11.985, -10.31], [2.111, 2.079, -10.029], [2.215, 10.435, -10.017], [5.822, 3.101, -9.961], [2.186, 5.485, -9.927], [6.024, 6.102, -9.771], [5.81, 9.037, -9.631], [7.926, 1.975, -8.601], [7.991, 10.132, -8.544], [4.043, 2.074, -8.347], [0.158, 5.948, -8.408], [4.007, 6.012, -8.204], [3.917, 9.967, -8.174], [0.013, 0.048, -7.04], [-0.005, 4.032, -7.036], [0.033, 7.95, -7.094], [4.092, 12.038, -7.048], [4.004, 4.001, -6.968], [3.907, 7.994, -6.917], [6.052, 0.008, -5.714], [6.027, 3.984, -5.712], [6.022, 8.009, -5.759], [2.035, 12.03, -5.769], [1.98, 3.979, -5.716], [1.924, 8.01, -5.675], [6.003, 10.005, -4.164], [6.003, 2.001, -4.164], [6.003, 6.003, -4.164], [2.001, 10.005, -4.164], [2.001, 2.001, -4.164], [2.001, 6.003, -4.164], [8.004, 10.005, -2.616], [0.0, 2.001, -2.616], [0.0, 6.003, -2.616], [4.002, 10.005, -2.616], [4.002, 2.001, -2.616], [4.002, 6.003, -2.616], [0.0, 0.0, -1.308], [0.0, 4.002, -1.308], [0.0, 8.004, -1.308], [4.002, 12.006, -1.308], [4.002, 4.002, -1.308], [4.002, 8.004, -1.308], [6.003, 0.0, 0.0], [6.003, 4.002, 0.0], [6.003, 8.004, 0.0], [2.001, 12.006, 0.0], [2.001, 4.002, 0.0], [2.001, 8.004, 0.0], [6.003, 10.005, 1.549], [6.003, 2.001, 1.549], [6.003, 6.003, 1.549], [2.001, 10.005, 1.549], [2.001, 2.001, 1.549], [2.001, 6.003, 1.549], [8.004, 10.005, 3.098], [0.0, 2.001, 3.098], [0.0, 6.003, 3.098], [4.002, 10.005, 3.098], [4.002, 2.001, 3.098], [4.002, 6.003, 3.098], [0.0, 0.0, 4.406], [0.0, 4.002, 4.406], [0.0, 8.004, 4.406], [4.002, 12.006, 4.406], [4.002, 4.002, 4.406], [4.002, 8.004, 4.406], [6.01, 0.038, 5.768], [5.988, 4.032, 5.719], [6.035, 7.947, 5.793], [1.989, 11.962, 5.649], [2.001, 3.957, 5.695], [1.999, 8.024, 5.726], [1.799, 1.89, 7.168], [2.131, 5.991, 7.184], [5.76, 2.087, 7.311], [6.187, 10.003, 7.264], [1.995, 10.055, 7.26], [6.101, 5.931, 7.424], [4.085, 9.923, 8.648], [7.865, 2.392, 8.751], [4.004, 5.693, 8.943], [0.255, 5.878, 9.013], [3.695, 1.92, 8.986], [0.101, 10.058, 9.004], [1.992, 3.825, 9.691], [1.178, 7.998, 9.822], [3.653, 7.902, 9.85], [7.809, 0.439, 9.933], [3.806, 11.684, 10.109], [5.544, 4.178, 10.588], [5.804, 8.82, 11.069], [5.798, 0.176, 11.39], [5.757, 6.404, 11.744], [0.144, 5.537, 11.652], [7.938, 10.522, 11.834], [3.84, 2.075, 11.744], [1.178, 1.309, 11.833], [2.629, 4.541, 12.062], [2.545, 11.029, 12.082], [0.87, 7.958, 12.238], [3.785, 7.981, 12.376], [7.267, 3.483, 12.711], [4.902, 4.719, 13.494], [4.847, 10.627, 13.448], [6.774, 7.81, 13.655], [6.769, 1.264, 13.56], [1.99, 6.296, 14.07], [1.61, 3.22, 14.07], [1.879, 9.273, 14.197], [1.866, 0.227, 14.263], [4.217, 1.83, 14.527], [7.425, 10.657, 14.588], [7.517, 5.137, 14.63], [4.25, 7.812, 14.79], [3.415, 4.622, 15.94], [3.463, 10.676, 16.01], [0.276, 7.648, 16.018], [0.226, 1.65, 16.006], [5.885, 9.226, 16.497], [5.94, 3.231, 16.355], [5.758, 6.21, 16.43], [5.766, 0.225, 16.379], [2.769, 7.708, 17.115], [2.802, 1.754, 17.044], [0.896, 4.694, 17.043], [0.89, 10.7, 17.063], [3.792, 4.714, 18.672], [3.817, 10.764, 18.712], [6.674, 4.731, 18.698], [6.69, 10.791, 18.699], [5.009, 7.72, 18.732], [5.032, 1.779, 18.678], [7.891, 7.725, 18.717], [7.897, 1.751, 18.716], [0.877, 4.773, 20.356], [0.913, 10.772, 20.33], [2.793, 7.782, 20.37], [2.821, 1.766, 20.339], [5.87, 6.242, 21.002], [5.876, 0.263, 20.964], [5.84, 9.257, 20.949], [5.845, 3.253, 21.016], [3.424, 4.772, 21.395], [3.473, 10.781, 21.422], [0.232, 7.786, 21.434], [0.288, 1.792, 21.415], [7.457, 4.761, 22.857], [7.435, 10.737, 22.77], [4.272, 7.764, 22.799], [4.263, 1.72, 22.81], [1.879, 9.267, 23.218], [1.875, 3.272, 23.326], [1.816, 6.288, 23.232], [1.858, 0.244, 23.236], [6.779, 7.714, 23.95], [6.846, 1.74, 23.861], [4.86, 4.742, 23.836], [4.904, 10.749, 23.935]]}, "structure_relaxed_in_r2scan": {"lattice_angstrom": [[8.004, 0.0, 0.0], [0.0, 12.006, 0.0], [-1.4, -6.219, 40.389]], "species": ["Hf", "Hf", "Ga", "Hf", "Ga", "Ga", "Ga", "Hf", "P", "Hf", "Hf", "Hf", "Hf", "Hf", "Hf", "Hf", "P", "P", "Hf", "P", "P", "P", "P", "Hf", "In", "In", "In", "In", "In", "In", "P", "P", "P", "P", "P", "P", "Ga", "Ga", "Ga", "Ga", "Ga", "Ga", "P", "P", "P", "P", "P", "P", "In", "In", "In", "In", "In", "In", "P", "P", "P", "P", "P", "P", "Ga", "Ga", "Ga", "Ga", "Ga", "Ga", "P", "P", "P", "P", "P", "P", "In", "In", "In", "In", "In", "In", "P", "P", "P", "P", "P", "P", "Ga", "Ga", "Ga", "Ga", "Ga", "Ga", "P", "P", "P", "P", "P", "P", "In", "In", "In", "In", "In", "In", "P", "P", "P", "P", "P", "P", "Hf", "Ga", "Ga", "Ga", "Ga", "Ga", "Ga", "P", "P", "Hf", "Hf", "Hf", "Ga", "P", "P", "P", "Ga", "P", "Hf", "Hf", "Hf", "Hf", "Hf", "Hf", "Hf", "Hf", "Ga", "Ga", "Ga", "Ga", "Ga", "Ga", "Ga", "Ga", "Hf", "Hf", "Hf", "Hf", "Hf", "Hf", "Hf", "Hf", "Hf", "Hf", "Ga", "Ga", "Ga", "Ga", "Hf", "Hf", "Hf", "Hf", "Hf", "Hf", "Hf", "Hf", "Hf", "Hf", "Ga", "Ga", "Ga", "Ga", "Ga", "Ga", "Ga", "Ga", "Hf", "Hf", "Hf", "Hf", "Hf", "Hf", "Hf", "Hf"], "cartesian_positions_angstrom": [[1.094, 4.822, -14.97], [5.19, 2.052, -14.905], [2.317, 8.049, -14.86], [5.215, 7.814, -14.894], [4.03, 4.764, -14.855], [2.324, 1.869, -14.843], [4.037, 11.056, -14.856], [1.29, 10.843, -14.725], [7.225, 9.37, -14.648], [6.357, 11.505, -13.427], [0.053, 2.255, -13.173], [-0.022, 7.406, -13.072], [5.92, 4.777, -12.705], [2.93, 6.316, -12.816], [3.571, 9.319, -12.558], [2.968, 3.421, -12.504], [0.531, 4.814, -12.503], [0.647, 11.789, -12.402], [3.23, 0.405, -12.4], [5.445, 2.091, -12.383], [5.313, 7.274, -12.369], [1.726, 7.976, -11.244], [5.214, 11.09, -11.21], [7.417, 11.97, -10.244], [2.047, 2.122, -10.009], [2.207, 10.461, -10.031], [5.717, 3.158, -9.994], [2.261, 5.362, -9.987], [6.108, 6.153, -9.789], [5.773, 9.028, -9.677], [7.868, 1.998, -8.572], [7.988, 10.106, -8.524], [4.023, 2.043, -8.338], [0.23, 5.933, -8.418], [4.046, 5.991, -8.24], [3.899, 9.965, -8.174], [-0.008, 0.047, -7.057], [-0.008, 4.03, -7.049], [0.055, 7.93, -7.103], [4.081, 12.028, -7.042], [3.999, 3.987, -6.979], [3.926, 7.966, -6.943], [6.04, 0.004, -5.701], [6.023, 3.99, -5.703], [6.032, 8.007, -5.754], [2.017, 12.031, -5.758], [1.979, 3.982, -5.706], [1.949, 8.006, -5.67], [6.003, 10.005, -4.164], [6.003, 2.001, -4.164], [6.003, 6.003, -4.164], [2.001, 10.005, -4.164], [2.001, 2.001, -4.164], [2.001, 6.003, -4.164], [8.004, 10.005, -2.616], [0.0, 2.001, -2.616], [0.0, 6.003, -2.616], [4.002, 10.005, -2.616], [4.002, 2.001, -2.616], [4.002, 6.003, -2.616], [0.0, 0.0, -1.308], [0.0, 4.002, -1.308], [0.0, 8.004, -1.308], [4.002, 12.006, -1.308], [4.002, 4.002, -1.308], [4.002, 8.004, -1.308], [6.003, 0.0, 0.0], [6.003, 4.002, 0.0], [6.003, 8.004, 0.0], [2.001, 12.006, 0.0], [2.001, 4.002, 0.0], [2.001, 8.004, 0.0], [6.003, 10.005, 1.549], [6.003, 2.001, 1.549], [6.003, 6.003, 1.549], [2.001, 10.005, 1.549], [2.001, 2.001, 1.549], [2.001, 6.003, 1.549], [8.004, 10.005, 3.098], [0.0, 2.001, 3.098], [0.0, 6.003, 3.098], [4.002, 10.005, 3.098], [4.002, 2.001, 3.098], [4.002, 6.003, 3.098], [0.0, 0.0, 4.406], [0.0, 4.002, 4.406], [0.0, 8.004, 4.406], [4.002, 12.006, 4.406], [4.002, 4.002, 4.406], [4.002, 8.004, 4.406], [6.022, 0.071, 5.775], [6.016, 4.069, 5.718], [6.027, 8.025, 5.776], [1.987, 11.985, 5.634], [2.005, 3.945, 5.699], [1.996, 8.07, 5.716], [1.924, 1.872, 7.224], [2.112, 6.022, 7.125], [5.978, 2.135, 7.342], [6.066, 10.056, 7.326], [1.943, 10.097, 7.269], [6.171, 6.017, 7.367], [3.964, 10.134, 8.723], [8.044, 2.369, 8.874], [4.059, 5.929, 8.847], [0.267, 5.95, 9.001], [3.901, 2.066, 8.884], [0.033, 10.086, 8.967], [2.317, 4.047, 9.54], [1.113, 8.056, 9.918], [3.608, 8.082, 9.881], [7.961, 0.352, 10.026], [3.675, 11.904, 10.238], [5.507, 4.349, 10.507], [5.727, 8.751, 11.225], [5.815, 0.01, 11.468], [5.735, 6.363, 11.766], [0.103, 5.341, 11.58], [7.945, 10.317, 11.916], [4.166, 2.22, 11.691], [1.632, 0.863, 11.801], [2.554, 4.376, 12.019], [2.5, 10.59, 12.336], [0.823, 7.734, 12.319], [3.707, 7.742, 12.455], [6.979, 3.39, 12.716], [4.768, 4.767, 13.549], [4.766, 10.366, 13.564], [6.719, 7.657, 13.741], [6.751, 1.097, 13.597], [1.924, 6.097, 14.1], [1.532, 3.047, 13.983], [1.672, 9.045, 14.387], [1.838, 0.025, 14.425], [4.163, 1.75, 14.548], [7.336, 10.548, 14.647], [7.406, 4.944, 14.655], [4.156, 7.789, 14.864], [3.315, 4.352, 15.955], [3.417, 10.378, 16.095], [0.169, 7.322, 16.087], [0.163, 1.526, 16.047], [5.92, 9.073, 16.585], [5.884, 3.106, 16.462], [5.582, 6.061, 16.431], [5.618, 0.092, 16.38], [2.67, 7.543, 17.164], [2.732, 1.631, 17.054], [0.809, 4.495, 17.067], [0.837, 10.619, 17.11], [3.751, 4.602, 18.674], [3.764, 10.719, 18.759], [6.625, 4.635, 18.744], [6.637, 10.72, 18.716], [4.911, 7.542, 18.762], [4.92, 1.623, 18.714], [7.796, 7.554, 18.754], [7.795, 1.66, 18.729], [0.802, 4.659, 20.397], [0.823, 10.661, 20.363], [2.718, 7.636, 20.401], [2.745, 1.693, 20.373], [5.846, 6.14, 21.061], [5.832, 0.146, 20.981], [5.702, 9.148, 20.905], [5.735, 3.141, 21.028], [3.356, 4.698, 21.373], [3.362, 10.768, 21.442], [0.156, 7.75, 21.424], [0.216, 1.678, 21.417], [7.367, 4.614, 22.906], [7.352, 10.576, 22.773], [4.209, 7.631, 22.825], [4.194, 1.562, 22.816], [1.844, 9.154, 23.204], [1.835, 3.178, 23.255], [1.696, 6.178, 23.189], [1.734, 0.148, 23.367], [6.712, 7.611, 23.916], [6.758, 1.604, 23.853], [4.792, 4.684, 23.819], [4.826, 10.663, 23.915]]}}], "notes_on_the_results": {"notes": ["in all of its cells the two crystals have mixed, so the interface isn't abrupt: the barrier there is that of the mixed layer found, and not of the contact's own crystal and face, and the interface energy includes the heat of that reaction, as far as this thin cell and short search let it go", "the search could add or remove atoms at the chemical potentials given, as if from a reservoir, and the interface energy includes what that gained; had the two crystals been their only source, with pure elements left over or the alloy's proportions shifted, the same cells would give −0.14 J/m², or less if those elements reacted in turn", "along (001) this ordered alloy is a stack of pure planes, and the search tried only three of each face's four endings, so which parent compound's layer meets the contact, and a surplus of up to a plane, may come from that limit or from only a slight preference"]}, "run_times": ["structure search with the learned potential PET-MAD, 2 runs (182 to 183 atoms): 731 to 818 s each on 16 vCPUs (AMD EPYC, Intel Xeon).", "r²SCAN relaxation in our DFT code, 2 runs (182 to 183 atoms): 596 to 1,290 s each on 16 vCPUs (AMD EPYC).", "r²SCAN single point in our DFT code (183 atoms): 1,468 s on 60 vCPUs (Intel Xeon).", "r²SCAN single point in our DFT code (182 atoms): 187 s on 60 vCPUs (Intel Xeon)."]}